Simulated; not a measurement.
{"series": "F, at the vacancy that N240 leaves in a stack of Si₃N₄ on the polar faces of Al₀.₂₅Ga₀.₇₅N, and in stacks of the same bonding, by the channel's share of Al", "what_changes": "the channel's share of Al", "about": "These values are gathered from the members' own records, and the series may have further members that aren't given here. A pair of members is compared in the methods that have both. The methods disagree on it if two put it in opposite orders, each by more than any stated margin, and it's otherwise too close to tell if one is within that margin. Signs are counted likewise. A percentage is null where the mean size is within the margin. Agreement between methods doesn't show that they're right.", "quantities": [{"quantity": "the binding energy against the free atoms or radicals, in eV, with the Fermi level at mid-gap in the material that each member names", "methods_and_checks": [{"for": ["0%: a vacancy of N, with GaN"], "about": "Plane-wave PAW DFT, with waves that fade out about a cutoff of 510 eV and end at 561, the one k-point (¼, ¼, ¼) and 0.01 eV of Gaussian smearing. The meta-GGA r²SCAN and the screened hybrid HSE06 each relaxed all the atoms, at a fixed lattice. The learned potential PET-MAD proposed the forms. Each defect is in its lowest held charge, and a group such as OH is whole unless a note says otherwise. A layer's band edges are calculated apart, in the same functional on a k-mesh, and lined up by the potential at its inner atoms. They are the bulk material's, and lack a thin layer's confinement, though a monolayer's are those of the lone sheet. A crystal's have r²SCAN's shift from spin–orbit coupling, which nothing else has, and a glass's lie in the tails of its bands. Against 10 measured activation energies of H₂'s reaction with dangling bonds and of the H's loss, with zero-point terms, HSE06 was 0.35 eV off on average (16% of their size). That missed our marks, but beat predicting no change between like cases. The others' mean misses were: HISS 0.36 eV (17%), r²SCAN 0.39 eV (18%). At the Si and Ge of a channel, its barriers counted from H₂ in the gas were on average 0.33 eV too low (21%), and its energies to free an H atom 0.48 eV too high (18%). Some of the measured barriers count from H₂ dissolved in the oxide, which could move that first error by 0.1 eV (6%) either way. Those are all in Si, SiGe, SiC or SiO₂, and no other material's, passivant's or step's energy was checked. r²SCAN's anharmonic X–H stretches were on average 2.6% from 12 measured ones, some of them on free surfaces. That failed our check, as it did no better between like cases than predicting no change. Against 10 measured levels of dangling bonds at Si and SiC under SiO₂, HSE06 was 0.58 eV off on average (28% of the gap). That failed our check, as it did no better between like cases than predicting no change. On Si its +1/0 levels were on average 0.31 eV too low (28%), and its 0/−1 levels 0.13 eV too high (12%). On SiC those of a C adatom over a second-layer C, which may not be the measured centre, were 2.01 eV too high (62%). On the hollow site, which was tried afterwards, its +1/0 level was 0.43 eV too low (13%), and its 0/−1 level 0.92 eV too high (28%). Against 46 measured levels of main-group defects in bulk crystals, placed in the middle of such stacks' channels, HSE06 gave a value for 43, and was 0.13 eV off on average (7% of the gap). That missed our marks, but beat predicting no change between like cases. Against 24 measured levels of transition metals placed likewise, HSE06 was 0.18 eV off on average (13% of the gap). That passed our check. Against 9 measured levels in insulators, which are less surely assigned, HSE06 gave a value for 7, and was 0.54 eV off on average (8% of the insulator's calculated gap), mostly too low. That missed our marks, but beat predicting no change between like cases. Against 36 measured valence offsets at insulators, HSE06 was 0.73 eV off on average (36% of their size), mostly too low. That missed our marks, but beat predicting no change between like cases. HSE06's isotropic hyperfine couplings were a median of 22% from 9 measured ones. That missed our marks, but beat predicting no change between like cases. For Si₃N₄ on the polar faces of GaN, the HSE06 barrier for holes from amorphous Si₃N₄ into GaN, at its (0001) face, is 0.10 eV (23%) over the median of 4 laboratories' measurements, which span 1.6 eV. For Si₃N₄ on the polar faces of GaN, the HSE06 barrier for holes from GaN into amorphous Si₃N₄, at its (000-1) face, is 0.51 eV (11% of the latter layer's calculated gap) under the median of 2 laboratories' measurements. At the nitride's K centre (a dangling bond on Si with three N behind it), HSE06 had the neutral's spin on that Si, as measured, at 6 of 6 sites, and the measured negative U at 2 of 6 sites (with no value at 1). The mean of its two levels was 1.22 eV too low (27% of the gap). This is no independent check. "}, {"for": ["25%: a vacancy of N, with Al₀.₂₅Ga₀.₇₅N"], "about": "Plane-wave PAW DFT, with waves that fade out about a cutoff of 510 eV and end at 561, the one k-point (¼, ¼, ¼) and 0.01 eV of Gaussian smearing. The meta-GGA r²SCAN and the screened hybrid HSE06 each relaxed all the atoms, at a fixed lattice. The learned potential PET-MAD proposed the forms. Each defect is in its lowest held charge, and a group such as OH is whole unless a note says otherwise. A layer's band edges are calculated apart, in the same functional on a k-mesh, and lined up by the potential at its inner atoms. They are the bulk material's, and lack a thin layer's confinement, though a monolayer's are those of the lone sheet. A crystal's have r²SCAN's shift from spin–orbit coupling, which nothing else has, and a glass's lie in the tails of its bands. Against 10 measured activation energies of H₂'s reaction with dangling bonds and of the H's loss, with zero-point terms, HSE06 was 0.35 eV off on average (16% of their size). That missed our marks, but beat predicting no change between like cases. The others' mean misses were: HISS 0.36 eV (17%), r²SCAN 0.39 eV (18%). At the Si and Ge of a channel, its barriers counted from H₂ in the gas were on average 0.33 eV too low (21%), and its energies to free an H atom 0.48 eV too high (18%). Some of the measured barriers count from H₂ dissolved in the oxide, which could move that first error by 0.1 eV (6%) either way. Those are all in Si, SiGe, SiC or SiO₂, and no other material's, passivant's or step's energy was checked. r²SCAN's anharmonic X–H stretches were on average 2.6% from 12 measured ones, some of them on free surfaces. That failed our check, as it did no better between like cases than predicting no change. Against 10 measured levels of dangling bonds at Si and SiC under SiO₂, HSE06 was 0.58 eV off on average (28% of the gap). That failed our check, as it did no better between like cases than predicting no change. On Si its +1/0 levels were on average 0.31 eV too low (28%), and its 0/−1 levels 0.13 eV too high (12%). On SiC those of a C adatom over a second-layer C, which may not be the measured centre, were 2.01 eV too high (62%). On the hollow site, which was tried afterwards, its +1/0 level was 0.43 eV too low (13%), and its 0/−1 level 0.92 eV too high (28%). Against 46 measured levels of main-group defects in bulk crystals, placed in the middle of such stacks' channels, HSE06 gave a value for 43, and was 0.13 eV off on average (7% of the gap). That missed our marks, but beat predicting no change between like cases. Against 24 measured levels of transition metals placed likewise, HSE06 was 0.18 eV off on average (13% of the gap). That passed our check. Against 9 measured levels in insulators, which are less surely assigned, HSE06 gave a value for 7, and was 0.54 eV off on average (8% of the insulator's calculated gap), mostly too low. That missed our marks, but beat predicting no change between like cases. Against 36 measured valence offsets at insulators, HSE06 was 0.73 eV off on average (36% of their size), mostly too low. That missed our marks, but beat predicting no change between like cases. HSE06's isotropic hyperfine couplings were a median of 22% from 9 measured ones. That missed our marks, but beat predicting no change between like cases. For Si₃N₄ on the polar faces of Al₀.₂₅Ga₀.₇₅N, the HSE06 barrier for holes from Al₀.₂₅Ga₀.₇₅N into amorphous Si₃N₄, at its (0001) face, is 0.83 eV (19% of the latter layer's calculated gap) under one laboratory's measurement. For Si₃N₄ on the polar faces of Al₀.₂₅Ga₀.₇₅N, the HSE06 barrier for electrons from Al₀.₂₅Ga₀.₇₅N into amorphous Si₃N₄, at its (0001) face, is 0.70 eV (94%) over one laboratory's measurement. At the nitride's K centre (a dangling bond on Si with three N behind it), HSE06 had the neutral's spin on that Si, as measured, at 6 of 6 sites, and the measured negative U at 2 of 6 sites (with no value at 1). The mean of its two levels was 1.22 eV too low (27% of the gap). This is no independent check. "}], "members": [{"member": "0%: a vacancy of N, with GaN", "note": "At mid-gap HSE06 has the charge +1 when bare, and 0 with the passivant. Bare: In charge 0 the atoms ended in different forms in HSE06 and r²SCAN, so part of their difference is one of structure. Bare: In HSE06's charge +1, 0 and −1 one of the stack's own H atoms has left its bond (N153–H154), which makes another defect. Its energy and levels include that reaction. With the passivant: In HSE06's charge +2 and +1 one of the stack's own H atoms has left its bond (N153–H154), which makes another defect. Its energy and levels include that reaction.", "HSE06": 4.77, "HISS": 4.96, "r²SCAN": 5.18}, {"member": "25%: a vacancy of N, with Al₀.₂₅Ga₀.₇₅N", "note": "At mid-gap HSE06 has the charge +1 when bare, and +2 with the passivant. Bare: In HSE06's charge +1, 0 and −1 one of the stack's own H atoms has left its bond (N155–H156), which makes another defect. Its energy and levels include that reaction. With the passivant: In HSE06's charge +2, +1 and 0 one of the stack's own H atoms has left its bond (N155–H156 and N153–H154), which makes another defect. Its energy and levels include that reaction.", "HSE06": 4.92, "HISS": 5.1, "r²SCAN": 5.34}], "agreement": {"margin": 0.05, "all methods": {"on_each_member's_sign": {"agree": 2, "disagree": 0}, "on_each_pair's_order": {"agree": 1, "disagree": 0}}, "HISS against HSE06": {"on_each_member's_sign": {"agree": 2, "disagree": 0}, "on_each_pair's_order": {"agree": 1, "disagree": 0}, "mean_difference": 0.185, "mean_absolute_difference_as_percent_of_the_mean_size": 3.8, "mean_absolute_difference_in_changes_between_members_as_percent_of_their_mean_size": 6.7}, "r²SCAN against HSE06": {"on_each_member's_sign": {"agree": 2, "disagree": 0}, "on_each_pair's_order": {"agree": 1, "disagree": 0}, "mean_difference": 0.415, "mean_absolute_difference_as_percent_of_the_mean_size": 8.6, "mean_absolute_difference_in_changes_between_members_as_percent_of_their_mean_size": 6.7}}}, {"quantity": "the energy that passivation takes up, in eV, with atoms exchanged with their elements and the Fermi level at mid-gap in the material that each member names", "methods_and_checks": [{"for": ["0%: a vacancy of N, with GaN"], "about": "Plane-wave PAW DFT, with waves that fade out about a cutoff of 510 eV and end at 561, the one k-point (¼, ¼, ¼) and 0.01 eV of Gaussian smearing. The meta-GGA r²SCAN and the screened hybrid HSE06 each relaxed all the atoms, at a fixed lattice. The learned potential PET-MAD proposed the forms. Each defect is in its lowest held charge, and a group such as OH is whole unless a note says otherwise. A layer's band edges are calculated apart, in the same functional on a k-mesh, and lined up by the potential at its inner atoms. They are the bulk material's, and lack a thin layer's confinement, though a monolayer's are those of the lone sheet. A crystal's have r²SCAN's shift from spin–orbit coupling, which nothing else has, and a glass's lie in the tails of its bands. Against 10 measured activation energies of H₂'s reaction with dangling bonds and of the H's loss, with zero-point terms, HSE06 was 0.35 eV off on average (16% of their size). That missed our marks, but beat predicting no change between like cases. The others' mean misses were: HISS 0.36 eV (17%), r²SCAN 0.39 eV (18%). At the Si and Ge of a channel, its barriers counted from H₂ in the gas were on average 0.33 eV too low (21%), and its energies to free an H atom 0.48 eV too high (18%). Some of the measured barriers count from H₂ dissolved in the oxide, which could move that first error by 0.1 eV (6%) either way. Those are all in Si, SiGe, SiC or SiO₂, and no other material's, passivant's or step's energy was checked. r²SCAN's anharmonic X–H stretches were on average 2.6% from 12 measured ones, some of them on free surfaces. That failed our check, as it did no better between like cases than predicting no change. Against 10 measured levels of dangling bonds at Si and SiC under SiO₂, HSE06 was 0.58 eV off on average (28% of the gap). That failed our check, as it did no better between like cases than predicting no change. On Si its +1/0 levels were on average 0.31 eV too low (28%), and its 0/−1 levels 0.13 eV too high (12%). On SiC those of a C adatom over a second-layer C, which may not be the measured centre, were 2.01 eV too high (62%). On the hollow site, which was tried afterwards, its +1/0 level was 0.43 eV too low (13%), and its 0/−1 level 0.92 eV too high (28%). Against 46 measured levels of main-group defects in bulk crystals, placed in the middle of such stacks' channels, HSE06 gave a value for 43, and was 0.13 eV off on average (7% of the gap). That missed our marks, but beat predicting no change between like cases. Against 24 measured levels of transition metals placed likewise, HSE06 was 0.18 eV off on average (13% of the gap). That passed our check. Against 9 measured levels in insulators, which are less surely assigned, HSE06 gave a value for 7, and was 0.54 eV off on average (8% of the insulator's calculated gap), mostly too low. That missed our marks, but beat predicting no change between like cases. Against 36 measured valence offsets at insulators, HSE06 was 0.73 eV off on average (36% of their size), mostly too low. That missed our marks, but beat predicting no change between like cases. HSE06's isotropic hyperfine couplings were a median of 22% from 9 measured ones. That missed our marks, but beat predicting no change between like cases. For Si₃N₄ on the polar faces of GaN, the HSE06 barrier for holes from amorphous Si₃N₄ into GaN, at its (0001) face, is 0.10 eV (23%) over the median of 4 laboratories' measurements, which span 1.6 eV. For Si₃N₄ on the polar faces of GaN, the HSE06 barrier for holes from GaN into amorphous Si₃N₄, at its (000-1) face, is 0.51 eV (11% of the latter layer's calculated gap) under the median of 2 laboratories' measurements. At the nitride's K centre (a dangling bond on Si with three N behind it), HSE06 had the neutral's spin on that Si, as measured, at 6 of 6 sites, and the measured negative U at 2 of 6 sites (with no value at 1). The mean of its two levels was 1.22 eV too low (27% of the gap). This is no independent check. "}, {"for": ["25%: a vacancy of N, with Al₀.₂₅Ga₀.₇₅N"], "about": "Plane-wave PAW DFT, with waves that fade out about a cutoff of 510 eV and end at 561, the one k-point (¼, ¼, ¼) and 0.01 eV of Gaussian smearing. The meta-GGA r²SCAN and the screened hybrid HSE06 each relaxed all the atoms, at a fixed lattice. The learned potential PET-MAD proposed the forms. Each defect is in its lowest held charge, and a group such as OH is whole unless a note says otherwise. A layer's band edges are calculated apart, in the same functional on a k-mesh, and lined up by the potential at its inner atoms. They are the bulk material's, and lack a thin layer's confinement, though a monolayer's are those of the lone sheet. A crystal's have r²SCAN's shift from spin–orbit coupling, which nothing else has, and a glass's lie in the tails of its bands. Against 10 measured activation energies of H₂'s reaction with dangling bonds and of the H's loss, with zero-point terms, HSE06 was 0.35 eV off on average (16% of their size). That missed our marks, but beat predicting no change between like cases. The others' mean misses were: HISS 0.36 eV (17%), r²SCAN 0.39 eV (18%). At the Si and Ge of a channel, its barriers counted from H₂ in the gas were on average 0.33 eV too low (21%), and its energies to free an H atom 0.48 eV too high (18%). Some of the measured barriers count from H₂ dissolved in the oxide, which could move that first error by 0.1 eV (6%) either way. Those are all in Si, SiGe, SiC or SiO₂, and no other material's, passivant's or step's energy was checked. r²SCAN's anharmonic X–H stretches were on average 2.6% from 12 measured ones, some of them on free surfaces. That failed our check, as it did no better between like cases than predicting no change. Against 10 measured levels of dangling bonds at Si and SiC under SiO₂, HSE06 was 0.58 eV off on average (28% of the gap). That failed our check, as it did no better between like cases than predicting no change. On Si its +1/0 levels were on average 0.31 eV too low (28%), and its 0/−1 levels 0.13 eV too high (12%). On SiC those of a C adatom over a second-layer C, which may not be the measured centre, were 2.01 eV too high (62%). On the hollow site, which was tried afterwards, its +1/0 level was 0.43 eV too low (13%), and its 0/−1 level 0.92 eV too high (28%). Against 46 measured levels of main-group defects in bulk crystals, placed in the middle of such stacks' channels, HSE06 gave a value for 43, and was 0.13 eV off on average (7% of the gap). That missed our marks, but beat predicting no change between like cases. Against 24 measured levels of transition metals placed likewise, HSE06 was 0.18 eV off on average (13% of the gap). That passed our check. Against 9 measured levels in insulators, which are less surely assigned, HSE06 gave a value for 7, and was 0.54 eV off on average (8% of the insulator's calculated gap), mostly too low. That missed our marks, but beat predicting no change between like cases. Against 36 measured valence offsets at insulators, HSE06 was 0.73 eV off on average (36% of their size), mostly too low. That missed our marks, but beat predicting no change between like cases. HSE06's isotropic hyperfine couplings were a median of 22% from 9 measured ones. That missed our marks, but beat predicting no change between like cases. For Si₃N₄ on the polar faces of Al₀.₂₅Ga₀.₇₅N, the HSE06 barrier for holes from Al₀.₂₅Ga₀.₇₅N into amorphous Si₃N₄, at its (0001) face, is 0.83 eV (19% of the latter layer's calculated gap) under one laboratory's measurement. For Si₃N₄ on the polar faces of Al₀.₂₅Ga₀.₇₅N, the HSE06 barrier for electrons from Al₀.₂₅Ga₀.₇₅N into amorphous Si₃N₄, at its (0001) face, is 0.70 eV (94%) over one laboratory's measurement. At the nitride's K centre (a dangling bond on Si with three N behind it), HSE06 had the neutral's spin on that Si, as measured, at 6 of 6 sites, and the measured negative U at 2 of 6 sites (with no value at 1). The mean of its two levels was 1.22 eV too low (27% of the gap). This is no independent check. "}], "members": [{"member": "0%: a vacancy of N, with GaN", "note": "At mid-gap HSE06 has the charge +1 when bare, and 0 with the passivant. Bare: In charge 0 the atoms ended in different forms in HSE06 and r²SCAN, so part of their difference is one of structure. Bare: In HSE06's charge +1, 0 and −1 one of the stack's own H atoms has left its bond (N153–H154), which makes another defect. Its energy and levels include that reaction. With the passivant: In HSE06's charge +2 and +1 one of the stack's own H atoms has left its bond (N153–H154), which makes another defect. Its energy and levels include that reaction.", "HSE06": -3.99, "HISS": -4.31, "r²SCAN": -4.33}, {"member": "25%: a vacancy of N, with Al₀.₂₅Ga₀.₇₅N", "note": "At mid-gap HSE06 has the charge +1 when bare, and +2 with the passivant. Bare: In HSE06's charge +1, 0 and −1 one of the stack's own H atoms has left its bond (N155–H156), which makes another defect. Its energy and levels include that reaction. With the passivant: In HSE06's charge +2, +1 and 0 one of the stack's own H atoms has left its bond (N155–H156 and N153–H154), which makes another defect. Its energy and levels include that reaction.", "HSE06": -4.15, "HISS": -4.45, "r²SCAN": -4.49}], "agreement": {"margin": 0.05, "all methods": {"on_each_member's_sign": {"agree": 2, "disagree": 0}, "on_each_pair's_order": {"agree": 1, "disagree": 0}}, "HISS against HSE06": {"on_each_member's_sign": {"agree": 2, "disagree": 0}, "on_each_pair's_order": {"agree": 1, "disagree": 0}, "mean_difference": -0.31, "mean_absolute_difference_as_percent_of_the_mean_size": 7.6, "mean_absolute_difference_in_changes_between_members_as_percent_of_their_mean_size": 12.5}, "r²SCAN against HSE06": {"on_each_member's_sign": {"agree": 2, "disagree": 0}, "on_each_pair's_order": {"agree": 1, "disagree": 0}, "mean_difference": -0.34, "mean_absolute_difference_as_percent_of_the_mean_size": 8.4, "mean_absolute_difference_in_changes_between_members_as_percent_of_their_mean_size": 0.0}}}, {"quantity": "the level +2/+1 with the passivant, in eV over the valence edge of the material that each member names", "methods_and_checks": [{"for": ["0%: a vacancy of N, with GaN"], "about": "Plane-wave PAW DFT, with waves that fade out about a cutoff of 510 eV and end at 561, the one k-point (¼, ¼, ¼) and 0.01 eV of Gaussian smearing. The meta-GGA r²SCAN and the screened hybrid HSE06 each relaxed all the atoms, at a fixed lattice. The learned potential PET-MAD proposed the forms. Each defect is in its lowest held charge, and a group such as OH is whole unless a note says otherwise. A layer's band edges are calculated apart, in the same functional on a k-mesh, and lined up by the potential at its inner atoms. They are the bulk material's, and lack a thin layer's confinement, though a monolayer's are those of the lone sheet. A crystal's have r²SCAN's shift from spin–orbit coupling, which nothing else has, and a glass's lie in the tails of its bands. Against 10 measured activation energies of H₂'s reaction with dangling bonds and of the H's loss, with zero-point terms, HSE06 was 0.35 eV off on average (16% of their size). That missed our marks, but beat predicting no change between like cases. The others' mean misses were: HISS 0.36 eV (17%), r²SCAN 0.39 eV (18%). At the Si and Ge of a channel, its barriers counted from H₂ in the gas were on average 0.33 eV too low (21%), and its energies to free an H atom 0.48 eV too high (18%). Some of the measured barriers count from H₂ dissolved in the oxide, which could move that first error by 0.1 eV (6%) either way. Those are all in Si, SiGe, SiC or SiO₂, and no other material's, passivant's or step's energy was checked. r²SCAN's anharmonic X–H stretches were on average 2.6% from 12 measured ones, some of them on free surfaces. That failed our check, as it did no better between like cases than predicting no change. Against 10 measured levels of dangling bonds at Si and SiC under SiO₂, HSE06 was 0.58 eV off on average (28% of the gap). That failed our check, as it did no better between like cases than predicting no change. On Si its +1/0 levels were on average 0.31 eV too low (28%), and its 0/−1 levels 0.13 eV too high (12%). On SiC those of a C adatom over a second-layer C, which may not be the measured centre, were 2.01 eV too high (62%). On the hollow site, which was tried afterwards, its +1/0 level was 0.43 eV too low (13%), and its 0/−1 level 0.92 eV too high (28%). Against 46 measured levels of main-group defects in bulk crystals, placed in the middle of such stacks' channels, HSE06 gave a value for 43, and was 0.13 eV off on average (7% of the gap). That missed our marks, but beat predicting no change between like cases. Against 24 measured levels of transition metals placed likewise, HSE06 was 0.18 eV off on average (13% of the gap). That passed our check. Against 9 measured levels in insulators, which are less surely assigned, HSE06 gave a value for 7, and was 0.54 eV off on average (8% of the insulator's calculated gap), mostly too low. That missed our marks, but beat predicting no change between like cases. Against 36 measured valence offsets at insulators, HSE06 was 0.73 eV off on average (36% of their size), mostly too low. That missed our marks, but beat predicting no change between like cases. HSE06's isotropic hyperfine couplings were a median of 22% from 9 measured ones. That missed our marks, but beat predicting no change between like cases. For Si₃N₄ on the polar faces of GaN, the HSE06 barrier for holes from amorphous Si₃N₄ into GaN, at its (0001) face, is 0.10 eV (23%) over the median of 4 laboratories' measurements, which span 1.6 eV. For Si₃N₄ on the polar faces of GaN, the HSE06 barrier for holes from GaN into amorphous Si₃N₄, at its (000-1) face, is 0.51 eV (11% of the latter layer's calculated gap) under the median of 2 laboratories' measurements. At the nitride's K centre (a dangling bond on Si with three N behind it), HSE06 had the neutral's spin on that Si, as measured, at 6 of 6 sites, and the measured negative U at 2 of 6 sites (with no value at 1). The mean of its two levels was 1.22 eV too low (27% of the gap). This is no independent check. "}, {"for": ["25%: a vacancy of N, with Al₀.₂₅Ga₀.₇₅N"], "about": "Plane-wave PAW DFT, with waves that fade out about a cutoff of 510 eV and end at 561, the one k-point (¼, ¼, ¼) and 0.01 eV of Gaussian smearing. The meta-GGA r²SCAN and the screened hybrid HSE06 each relaxed all the atoms, at a fixed lattice. The learned potential PET-MAD proposed the forms. Each defect is in its lowest held charge, and a group such as OH is whole unless a note says otherwise. A layer's band edges are calculated apart, in the same functional on a k-mesh, and lined up by the potential at its inner atoms. They are the bulk material's, and lack a thin layer's confinement, though a monolayer's are those of the lone sheet. A crystal's have r²SCAN's shift from spin–orbit coupling, which nothing else has, and a glass's lie in the tails of its bands. Against 10 measured activation energies of H₂'s reaction with dangling bonds and of the H's loss, with zero-point terms, HSE06 was 0.35 eV off on average (16% of their size). That missed our marks, but beat predicting no change between like cases. The others' mean misses were: HISS 0.36 eV (17%), r²SCAN 0.39 eV (18%). At the Si and Ge of a channel, its barriers counted from H₂ in the gas were on average 0.33 eV too low (21%), and its energies to free an H atom 0.48 eV too high (18%). Some of the measured barriers count from H₂ dissolved in the oxide, which could move that first error by 0.1 eV (6%) either way. Those are all in Si, SiGe, SiC or SiO₂, and no other material's, passivant's or step's energy was checked. r²SCAN's anharmonic X–H stretches were on average 2.6% from 12 measured ones, some of them on free surfaces. That failed our check, as it did no better between like cases than predicting no change. Against 10 measured levels of dangling bonds at Si and SiC under SiO₂, HSE06 was 0.58 eV off on average (28% of the gap). That failed our check, as it did no better between like cases than predicting no change. On Si its +1/0 levels were on average 0.31 eV too low (28%), and its 0/−1 levels 0.13 eV too high (12%). On SiC those of a C adatom over a second-layer C, which may not be the measured centre, were 2.01 eV too high (62%). On the hollow site, which was tried afterwards, its +1/0 level was 0.43 eV too low (13%), and its 0/−1 level 0.92 eV too high (28%). Against 46 measured levels of main-group defects in bulk crystals, placed in the middle of such stacks' channels, HSE06 gave a value for 43, and was 0.13 eV off on average (7% of the gap). That missed our marks, but beat predicting no change between like cases. Against 24 measured levels of transition metals placed likewise, HSE06 was 0.18 eV off on average (13% of the gap). That passed our check. Against 9 measured levels in insulators, which are less surely assigned, HSE06 gave a value for 7, and was 0.54 eV off on average (8% of the insulator's calculated gap), mostly too low. That missed our marks, but beat predicting no change between like cases. Against 36 measured valence offsets at insulators, HSE06 was 0.73 eV off on average (36% of their size), mostly too low. That missed our marks, but beat predicting no change between like cases. HSE06's isotropic hyperfine couplings were a median of 22% from 9 measured ones. That missed our marks, but beat predicting no change between like cases. For Si₃N₄ on the polar faces of Al₀.₂₅Ga₀.₇₅N, the HSE06 barrier for holes from Al₀.₂₅Ga₀.₇₅N into amorphous Si₃N₄, at its (0001) face, is 0.83 eV (19% of the latter layer's calculated gap) under one laboratory's measurement. For Si₃N₄ on the polar faces of Al₀.₂₅Ga₀.₇₅N, the HSE06 barrier for electrons from Al₀.₂₅Ga₀.₇₅N into amorphous Si₃N₄, at its (0001) face, is 0.70 eV (94%) over one laboratory's measurement. At the nitride's K centre (a dangling bond on Si with three N behind it), HSE06 had the neutral's spin on that Si, as measured, at 6 of 6 sites, and the measured negative U at 2 of 6 sites (with no value at 1). The mean of its two levels was 1.22 eV too low (27% of the gap). This is no independent check. "}], "members": [{"member": "0%: a vacancy of N, with GaN", "note": "In HSE06 these two charges are never the lowest together. Bare: In charge 0 the atoms ended in different forms in HSE06 and r²SCAN, so part of their difference is one of structure. Bare: In HSE06's charge +1, 0 and −1 one of the stack's own H atoms has left its bond (N153–H154), which makes another defect. Its energy and levels include that reaction. With the passivant: In HSE06's charge +2 and +1 one of the stack's own H atoms has left its bond (N153–H154), which makes another defect. Its energy and levels include that reaction.", "HSE06": 2.07, "HISS": 2.57, "TASK": 1.66, "r²SCAN": 1.38}, {"member": "25%: a vacancy of N, with Al₀.₂₅Ga₀.₇₅N", "note": "In HSE06 these two charges are never the lowest together. Bare: In HSE06's charge +1, 0 and −1 one of the stack's own H atoms has left its bond (N155–H156), which makes another defect. Its energy and levels include that reaction. With the passivant: In HSE06's charge +2, +1 and 0 one of the stack's own H atoms has left its bond (N155–H156 and N153–H154), which makes another defect. Its energy and levels include that reaction.", "HSE06": 2.91, "HISS": 3.41, "TASK": 2.51, "r²SCAN": 2.21}], "agreement": {"margin": 0.05, "HISS against HSE06": {"on_each_member's_sign": {"agree": 2, "disagree": 0}, "on_each_pair's_order": {"agree": 1, "disagree": 0}, "mean_difference": 0.5, "mean_absolute_difference_as_percent_of_the_mean_size": 20.1, "mean_absolute_difference_in_changes_between_members_as_percent_of_their_mean_size": 0.0}, "TASK against HSE06": {"on_each_member's_sign": {"agree": 2, "disagree": 0}, "on_each_pair's_order": {"agree": 1, "disagree": 0}, "mean_difference": -0.405, "mean_absolute_difference_as_percent_of_the_mean_size": 16.3, "mean_absolute_difference_in_changes_between_members_as_percent_of_their_mean_size": 1.2}, "r²SCAN against HSE06": {"on_each_member's_sign": {"agree": 2, "disagree": 0}, "on_each_pair's_order": {"agree": 1, "disagree": 0}, "mean_difference": -0.695, "mean_absolute_difference_as_percent_of_the_mean_size": 27.9, "mean_absolute_difference_in_changes_between_members_as_percent_of_their_mean_size": 1.2}}}, {"quantity": "the level +2/0 with the passivant, in eV over the valence edge of the material that each member names", "methods_and_checks": [{"for": ["0%: a vacancy of N, with GaN"], "about": "Plane-wave PAW DFT, with waves that fade out about a cutoff of 510 eV and end at 561, the one k-point (¼, ¼, ¼) and 0.01 eV of Gaussian smearing. The meta-GGA r²SCAN and the screened hybrid HSE06 each relaxed all the atoms, at a fixed lattice. The learned potential PET-MAD proposed the forms. Each defect is in its lowest held charge, and a group such as OH is whole unless a note says otherwise. A layer's band edges are calculated apart, in the same functional on a k-mesh, and lined up by the potential at its inner atoms. They are the bulk material's, and lack a thin layer's confinement, though a monolayer's are those of the lone sheet. A crystal's have r²SCAN's shift from spin–orbit coupling, which nothing else has, and a glass's lie in the tails of its bands. Against 10 measured activation energies of H₂'s reaction with dangling bonds and of the H's loss, with zero-point terms, HSE06 was 0.35 eV off on average (16% of their size). That missed our marks, but beat predicting no change between like cases. The others' mean misses were: HISS 0.36 eV (17%), r²SCAN 0.39 eV (18%). At the Si and Ge of a channel, its barriers counted from H₂ in the gas were on average 0.33 eV too low (21%), and its energies to free an H atom 0.48 eV too high (18%). Some of the measured barriers count from H₂ dissolved in the oxide, which could move that first error by 0.1 eV (6%) either way. Those are all in Si, SiGe, SiC or SiO₂, and no other material's, passivant's or step's energy was checked. r²SCAN's anharmonic X–H stretches were on average 2.6% from 12 measured ones, some of them on free surfaces. That failed our check, as it did no better between like cases than predicting no change. Against 10 measured levels of dangling bonds at Si and SiC under SiO₂, HSE06 was 0.58 eV off on average (28% of the gap). That failed our check, as it did no better between like cases than predicting no change. On Si its +1/0 levels were on average 0.31 eV too low (28%), and its 0/−1 levels 0.13 eV too high (12%). On SiC those of a C adatom over a second-layer C, which may not be the measured centre, were 2.01 eV too high (62%). On the hollow site, which was tried afterwards, its +1/0 level was 0.43 eV too low (13%), and its 0/−1 level 0.92 eV too high (28%). Against 46 measured levels of main-group defects in bulk crystals, placed in the middle of such stacks' channels, HSE06 gave a value for 43, and was 0.13 eV off on average (7% of the gap). That missed our marks, but beat predicting no change between like cases. Against 24 measured levels of transition metals placed likewise, HSE06 was 0.18 eV off on average (13% of the gap). That passed our check. Against 9 measured levels in insulators, which are less surely assigned, HSE06 gave a value for 7, and was 0.54 eV off on average (8% of the insulator's calculated gap), mostly too low. That missed our marks, but beat predicting no change between like cases. Against 36 measured valence offsets at insulators, HSE06 was 0.73 eV off on average (36% of their size), mostly too low. That missed our marks, but beat predicting no change between like cases. HSE06's isotropic hyperfine couplings were a median of 22% from 9 measured ones. That missed our marks, but beat predicting no change between like cases. For Si₃N₄ on the polar faces of GaN, the HSE06 barrier for holes from amorphous Si₃N₄ into GaN, at its (0001) face, is 0.10 eV (23%) over the median of 4 laboratories' measurements, which span 1.6 eV. For Si₃N₄ on the polar faces of GaN, the HSE06 barrier for holes from GaN into amorphous Si₃N₄, at its (000-1) face, is 0.51 eV (11% of the latter layer's calculated gap) under the median of 2 laboratories' measurements. At the nitride's K centre (a dangling bond on Si with three N behind it), HSE06 had the neutral's spin on that Si, as measured, at 6 of 6 sites, and the measured negative U at 2 of 6 sites (with no value at 1). The mean of its two levels was 1.22 eV too low (27% of the gap). This is no independent check. "}, {"for": ["25%: a vacancy of N, with Al₀.₂₅Ga₀.₇₅N"], "about": "Plane-wave PAW DFT, with waves that fade out about a cutoff of 510 eV and end at 561, the one k-point (¼, ¼, ¼) and 0.01 eV of Gaussian smearing. The meta-GGA r²SCAN and the screened hybrid HSE06 each relaxed all the atoms, at a fixed lattice. The learned potential PET-MAD proposed the forms. Each defect is in its lowest held charge, and a group such as OH is whole unless a note says otherwise. A layer's band edges are calculated apart, in the same functional on a k-mesh, and lined up by the potential at its inner atoms. They are the bulk material's, and lack a thin layer's confinement, though a monolayer's are those of the lone sheet. A crystal's have r²SCAN's shift from spin–orbit coupling, which nothing else has, and a glass's lie in the tails of its bands. Against 10 measured activation energies of H₂'s reaction with dangling bonds and of the H's loss, with zero-point terms, HSE06 was 0.35 eV off on average (16% of their size). That missed our marks, but beat predicting no change between like cases. The others' mean misses were: HISS 0.36 eV (17%), r²SCAN 0.39 eV (18%). At the Si and Ge of a channel, its barriers counted from H₂ in the gas were on average 0.33 eV too low (21%), and its energies to free an H atom 0.48 eV too high (18%). Some of the measured barriers count from H₂ dissolved in the oxide, which could move that first error by 0.1 eV (6%) either way. Those are all in Si, SiGe, SiC or SiO₂, and no other material's, passivant's or step's energy was checked. r²SCAN's anharmonic X–H stretches were on average 2.6% from 12 measured ones, some of them on free surfaces. That failed our check, as it did no better between like cases than predicting no change. Against 10 measured levels of dangling bonds at Si and SiC under SiO₂, HSE06 was 0.58 eV off on average (28% of the gap). That failed our check, as it did no better between like cases than predicting no change. On Si its +1/0 levels were on average 0.31 eV too low (28%), and its 0/−1 levels 0.13 eV too high (12%). On SiC those of a C adatom over a second-layer C, which may not be the measured centre, were 2.01 eV too high (62%). On the hollow site, which was tried afterwards, its +1/0 level was 0.43 eV too low (13%), and its 0/−1 level 0.92 eV too high (28%). Against 46 measured levels of main-group defects in bulk crystals, placed in the middle of such stacks' channels, HSE06 gave a value for 43, and was 0.13 eV off on average (7% of the gap). That missed our marks, but beat predicting no change between like cases. Against 24 measured levels of transition metals placed likewise, HSE06 was 0.18 eV off on average (13% of the gap). That passed our check. Against 9 measured levels in insulators, which are less surely assigned, HSE06 gave a value for 7, and was 0.54 eV off on average (8% of the insulator's calculated gap), mostly too low. That missed our marks, but beat predicting no change between like cases. Against 36 measured valence offsets at insulators, HSE06 was 0.73 eV off on average (36% of their size), mostly too low. That missed our marks, but beat predicting no change between like cases. HSE06's isotropic hyperfine couplings were a median of 22% from 9 measured ones. That missed our marks, but beat predicting no change between like cases. For Si₃N₄ on the polar faces of Al₀.₂₅Ga₀.₇₅N, the HSE06 barrier for holes from Al₀.₂₅Ga₀.₇₅N into amorphous Si₃N₄, at its (0001) face, is 0.83 eV (19% of the latter layer's calculated gap) under one laboratory's measurement. For Si₃N₄ on the polar faces of Al₀.₂₅Ga₀.₇₅N, the HSE06 barrier for electrons from Al₀.₂₅Ga₀.₇₅N into amorphous Si₃N₄, at its (0001) face, is 0.70 eV (94%) over one laboratory's measurement. At the nitride's K centre (a dangling bond on Si with three N behind it), HSE06 had the neutral's spin on that Si, as measured, at 6 of 6 sites, and the measured negative U at 2 of 6 sites (with no value at 1). The mean of its two levels was 1.22 eV too low (27% of the gap). This is no independent check. "}], "members": [{"member": "0%: a vacancy of N, with GaN", "note": "Bare: In charge 0 the atoms ended in different forms in HSE06 and r²SCAN, so part of their difference is one of structure. Bare: In HSE06's charge +1, 0 and −1 one of the stack's own H atoms has left its bond (N153–H154), which makes another defect. Its energy and levels include that reaction. With the passivant: In HSE06's charge +2 and +1 one of the stack's own H atoms has left its bond (N153–H154), which makes another defect. Its energy and levels include that reaction.", "HSE06": 1.54, "HISS": 1.97, "TASK": 1.1, "r²SCAN": 0.96}, {"member": "25%: a vacancy of N, with Al₀.₂₅Ga₀.₇₅N", "note": "Bare: In HSE06's charge +1, 0 and −1 one of the stack's own H atoms has left its bond (N155–H156), which makes another defect. Its energy and levels include that reaction. With the passivant: In HSE06's charge +2, +1 and 0 one of the stack's own H atoms has left its bond (N155–H156 and N153–H154), which makes another defect. Its energy and levels include that reaction.", "HSE06": 1.87, "HISS": 2.32, "TASK": 1.45, "r²SCAN": 1.27}], "agreement": {"margin": 0.05, "HISS against HSE06": {"on_each_member's_sign": {"agree": 2, "disagree": 0}, "on_each_pair's_order": {"agree": 1, "disagree": 0}, "mean_difference": 0.44, "mean_absolute_difference_as_percent_of_the_mean_size": 25.8, "mean_absolute_difference_in_changes_between_members_as_percent_of_their_mean_size": 6.1}, "TASK against HSE06": {"on_each_member's_sign": {"agree": 2, "disagree": 0}, "on_each_pair's_order": {"agree": 1, "disagree": 0}, "mean_difference": -0.43, "mean_absolute_difference_as_percent_of_the_mean_size": 25.2, "mean_absolute_difference_in_changes_between_members_as_percent_of_their_mean_size": 6.1}, "r²SCAN against HSE06": {"on_each_member's_sign": {"agree": 2, "disagree": 0}, "on_each_pair's_order": {"agree": 1, "disagree": 0}, "mean_difference": -0.59, "mean_absolute_difference_as_percent_of_the_mean_size": 34.6, "mean_absolute_difference_in_changes_between_members_as_percent_of_their_mean_size": 6.1}}}, {"quantity": "the level +1/0 with the passivant, in eV over the valence edge of the material that each member names", "methods_and_checks": [{"for": ["0%: a vacancy of N, with GaN"], "about": "Plane-wave PAW DFT, with waves that fade out about a cutoff of 510 eV and end at 561, the one k-point (¼, ¼, ¼) and 0.01 eV of Gaussian smearing. The meta-GGA r²SCAN and the screened hybrid HSE06 each relaxed all the atoms, at a fixed lattice. The learned potential PET-MAD proposed the forms. Each defect is in its lowest held charge, and a group such as OH is whole unless a note says otherwise. A layer's band edges are calculated apart, in the same functional on a k-mesh, and lined up by the potential at its inner atoms. They are the bulk material's, and lack a thin layer's confinement, though a monolayer's are those of the lone sheet. A crystal's have r²SCAN's shift from spin–orbit coupling, which nothing else has, and a glass's lie in the tails of its bands. Against 10 measured activation energies of H₂'s reaction with dangling bonds and of the H's loss, with zero-point terms, HSE06 was 0.35 eV off on average (16% of their size). That missed our marks, but beat predicting no change between like cases. The others' mean misses were: HISS 0.36 eV (17%), r²SCAN 0.39 eV (18%). At the Si and Ge of a channel, its barriers counted from H₂ in the gas were on average 0.33 eV too low (21%), and its energies to free an H atom 0.48 eV too high (18%). Some of the measured barriers count from H₂ dissolved in the oxide, which could move that first error by 0.1 eV (6%) either way. Those are all in Si, SiGe, SiC or SiO₂, and no other material's, passivant's or step's energy was checked. r²SCAN's anharmonic X–H stretches were on average 2.6% from 12 measured ones, some of them on free surfaces. That failed our check, as it did no better between like cases than predicting no change. Against 10 measured levels of dangling bonds at Si and SiC under SiO₂, HSE06 was 0.58 eV off on average (28% of the gap). That failed our check, as it did no better between like cases than predicting no change. On Si its +1/0 levels were on average 0.31 eV too low (28%), and its 0/−1 levels 0.13 eV too high (12%). On SiC those of a C adatom over a second-layer C, which may not be the measured centre, were 2.01 eV too high (62%). On the hollow site, which was tried afterwards, its +1/0 level was 0.43 eV too low (13%), and its 0/−1 level 0.92 eV too high (28%). Against 46 measured levels of main-group defects in bulk crystals, placed in the middle of such stacks' channels, HSE06 gave a value for 43, and was 0.13 eV off on average (7% of the gap). That missed our marks, but beat predicting no change between like cases. Against 24 measured levels of transition metals placed likewise, HSE06 was 0.18 eV off on average (13% of the gap). That passed our check. Against 9 measured levels in insulators, which are less surely assigned, HSE06 gave a value for 7, and was 0.54 eV off on average (8% of the insulator's calculated gap), mostly too low. That missed our marks, but beat predicting no change between like cases. Against 36 measured valence offsets at insulators, HSE06 was 0.73 eV off on average (36% of their size), mostly too low. That missed our marks, but beat predicting no change between like cases. HSE06's isotropic hyperfine couplings were a median of 22% from 9 measured ones. That missed our marks, but beat predicting no change between like cases. For Si₃N₄ on the polar faces of GaN, the HSE06 barrier for holes from amorphous Si₃N₄ into GaN, at its (0001) face, is 0.10 eV (23%) over the median of 4 laboratories' measurements, which span 1.6 eV. For Si₃N₄ on the polar faces of GaN, the HSE06 barrier for holes from GaN into amorphous Si₃N₄, at its (000-1) face, is 0.51 eV (11% of the latter layer's calculated gap) under the median of 2 laboratories' measurements. At the nitride's K centre (a dangling bond on Si with three N behind it), HSE06 had the neutral's spin on that Si, as measured, at 6 of 6 sites, and the measured negative U at 2 of 6 sites (with no value at 1). The mean of its two levels was 1.22 eV too low (27% of the gap). This is no independent check. "}, {"for": ["25%: a vacancy of N, with Al₀.₂₅Ga₀.₇₅N"], "about": "Plane-wave PAW DFT, with waves that fade out about a cutoff of 510 eV and end at 561, the one k-point (¼, ¼, ¼) and 0.01 eV of Gaussian smearing. The meta-GGA r²SCAN and the screened hybrid HSE06 each relaxed all the atoms, at a fixed lattice. The learned potential PET-MAD proposed the forms. Each defect is in its lowest held charge, and a group such as OH is whole unless a note says otherwise. A layer's band edges are calculated apart, in the same functional on a k-mesh, and lined up by the potential at its inner atoms. They are the bulk material's, and lack a thin layer's confinement, though a monolayer's are those of the lone sheet. A crystal's have r²SCAN's shift from spin–orbit coupling, which nothing else has, and a glass's lie in the tails of its bands. Against 10 measured activation energies of H₂'s reaction with dangling bonds and of the H's loss, with zero-point terms, HSE06 was 0.35 eV off on average (16% of their size). That missed our marks, but beat predicting no change between like cases. The others' mean misses were: HISS 0.36 eV (17%), r²SCAN 0.39 eV (18%). At the Si and Ge of a channel, its barriers counted from H₂ in the gas were on average 0.33 eV too low (21%), and its energies to free an H atom 0.48 eV too high (18%). Some of the measured barriers count from H₂ dissolved in the oxide, which could move that first error by 0.1 eV (6%) either way. Those are all in Si, SiGe, SiC or SiO₂, and no other material's, passivant's or step's energy was checked. r²SCAN's anharmonic X–H stretches were on average 2.6% from 12 measured ones, some of them on free surfaces. That failed our check, as it did no better between like cases than predicting no change. Against 10 measured levels of dangling bonds at Si and SiC under SiO₂, HSE06 was 0.58 eV off on average (28% of the gap). That failed our check, as it did no better between like cases than predicting no change. On Si its +1/0 levels were on average 0.31 eV too low (28%), and its 0/−1 levels 0.13 eV too high (12%). On SiC those of a C adatom over a second-layer C, which may not be the measured centre, were 2.01 eV too high (62%). On the hollow site, which was tried afterwards, its +1/0 level was 0.43 eV too low (13%), and its 0/−1 level 0.92 eV too high (28%). Against 46 measured levels of main-group defects in bulk crystals, placed in the middle of such stacks' channels, HSE06 gave a value for 43, and was 0.13 eV off on average (7% of the gap). That missed our marks, but beat predicting no change between like cases. Against 24 measured levels of transition metals placed likewise, HSE06 was 0.18 eV off on average (13% of the gap). That passed our check. Against 9 measured levels in insulators, which are less surely assigned, HSE06 gave a value for 7, and was 0.54 eV off on average (8% of the insulator's calculated gap), mostly too low. That missed our marks, but beat predicting no change between like cases. Against 36 measured valence offsets at insulators, HSE06 was 0.73 eV off on average (36% of their size), mostly too low. That missed our marks, but beat predicting no change between like cases. HSE06's isotropic hyperfine couplings were a median of 22% from 9 measured ones. That missed our marks, but beat predicting no change between like cases. For Si₃N₄ on the polar faces of Al₀.₂₅Ga₀.₇₅N, the HSE06 barrier for holes from Al₀.₂₅Ga₀.₇₅N into amorphous Si₃N₄, at its (0001) face, is 0.83 eV (19% of the latter layer's calculated gap) under one laboratory's measurement. For Si₃N₄ on the polar faces of Al₀.₂₅Ga₀.₇₅N, the HSE06 barrier for electrons from Al₀.₂₅Ga₀.₇₅N into amorphous Si₃N₄, at its (0001) face, is 0.70 eV (94%) over one laboratory's measurement. At the nitride's K centre (a dangling bond on Si with three N behind it), HSE06 had the neutral's spin on that Si, as measured, at 6 of 6 sites, and the measured negative U at 2 of 6 sites (with no value at 1). The mean of its two levels was 1.22 eV too low (27% of the gap). This is no independent check. "}], "members": [{"member": "0%: a vacancy of N, with GaN", "note": "In HSE06 these two charges are never the lowest together. Bare: In charge 0 the atoms ended in different forms in HSE06 and r²SCAN, so part of their difference is one of structure. Bare: In HSE06's charge +1, 0 and −1 one of the stack's own H atoms has left its bond (N153–H154), which makes another defect. Its energy and levels include that reaction. With the passivant: In HSE06's charge +2 and +1 one of the stack's own H atoms has left its bond (N153–H154), which makes another defect. Its energy and levels include that reaction.", "HSE06": 1.01, "HISS": 1.37, "TASK": 0.53, "r²SCAN": 0.54}, {"member": "25%: a vacancy of N, with Al₀.₂₅Ga₀.₇₅N", "note": "In HSE06 these two charges are never the lowest together. Bare: In HSE06's charge +1, 0 and −1 one of the stack's own H atoms has left its bond (N155–H156), which makes another defect. Its energy and levels include that reaction. With the passivant: In HSE06's charge +2, +1 and 0 one of the stack's own H atoms has left its bond (N155–H156 and N153–H154), which makes another defect. Its energy and levels include that reaction.", "HSE06": 0.83, "HISS": 1.23, "TASK": 0.4, "r²SCAN": 0.34}], "agreement": {"margin": 0.05, "HISS against HSE06": {"on_each_member's_sign": {"agree": 2, "disagree": 0}, "on_each_pair's_order": {"agree": 1, "disagree": 0}, "mean_difference": 0.38, "mean_absolute_difference_as_percent_of_the_mean_size": 41.3, "mean_absolute_difference_in_changes_between_members_as_percent_of_their_mean_size": 22.2}, "TASK against HSE06": {"on_each_member's_sign": {"agree": 2, "disagree": 0}, "on_each_pair's_order": {"agree": 1, "disagree": 0}, "mean_difference": -0.455, "mean_absolute_difference_as_percent_of_the_mean_size": 49.5, "mean_absolute_difference_in_changes_between_members_as_percent_of_their_mean_size": 27.8}, "r²SCAN against HSE06": {"on_each_member's_sign": {"agree": 2, "disagree": 0}, "on_each_pair's_order": {"agree": 1, "disagree": 0}, "mean_difference": -0.48, "mean_absolute_difference_as_percent_of_the_mean_size": 52.2, "mean_absolute_difference_in_changes_between_members_as_percent_of_their_mean_size": 11.1}}}]}